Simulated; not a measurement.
{"formula": "Ti2Rh2Au", "space_group": "P4/mbm", "property": "electric field gradients and quadrupole couplings", "method": {"name": "r²SCAN", "program": "dft", "known_error": "These runs use's own PAW data, which differ from the ground state's."}, "notes": ["The gradients are for atoms at rest. Vzz is the tensor's principal value of largest size. A coupling is the size of eQVzz/h, for the isotope's tabulated quadrupole moment Q (Stone, IAEA, INDC(NDS)-0833, 2021).", "Spin–orbit coupling is left out, which can move the gradients at and beside Au. In our tests it moved some heavy elements' by next to nothing, and Bi's in Bi₂Se₃ by over half."], "caution": "Some of these results are doubtful; see the notes after them.", "values": {"sites": {"Ti": {"Vzz_1e21_V_per_m2": 3.63, "asymmetry": 0.39, "isotope": "49Ti", "quadrupole_coupling_size_MHz": 21.7, "highest_NQR_line_MHz": 4.57}, "Rh": {"Vzz_1e21_V_per_m2": -3.86, "asymmetry": 0.82}, "Au": {"Vzz_1e21_V_per_m2": 20.3, "asymmetry": 0.0, "Vzz_axis": "along c (towards a neighbouring Au)", "isotope": "197Au", "quadrupole_coupling_size_MHz": 269, "highest_NQR_line_MHz": 135}}}, "structure": {"cell": {"a": 7.261, "c": 2.95}, "sites": [["Ti", "4g", 0.1627, 0.6627, 0], ["Rh", "4h", 0.3639, 0.8639, 0.5], ["Au", "2b", 0, 0, 0.5]], "relaxed_in": "r²SCAN", "starting_structure": "a calculated one from the Alexandria database"}, "ground_state": {"method": "r²SCAN", "program": "dft", "energy_above_hull_meV_per_atom": 57, "magnetic_order": "none"}, "notes_on_the_results": {"notes": ["By Löwdin's projections in the DFT code, Au's d orbitals hold 9.64 electrons, and dxy + dx²−y² − (dxz + dyz)/2 − dz² is −0.07, with z along the axis of Vzz. These counts move charge from anions to cations, so they compare only between sites with like neighbours, and to about 0.03 electron. A positive imbalance makes Vzz more positive, but uneven p orbitals, which aren't counted, often outweigh it.", "The gradient at Au is less sure than the known error says. Those of linear gold(I) were 11 to 38% too small, and those of square-planar gold(III) up to 1.9 mm/s off, most of all where the measured one is near zero.", "At Ti and Rh, a coarser mesh of k-points may change the gradient by up to a quarter, or by 0.04 × 10²¹ V/m² where it is small.", "Where the asymmetry is near 1, Vzz's sign and axis say little."]}, "run_times": {"this_property": ["r²SCAN single point with electric field gradients (10 atoms, 2,432 k-points): 1.8 min on 4 vCPUs (Intel Xeon).", "r²SCAN single point with electric field gradients on a coarser k-mesh as a check (10 atoms, 1,200 k-points): 21 s on 4 vCPUs (AMD EPYC).", "r²SCAN single point (10 atoms, 550 k-points): 24 s on 4 vCPUs (AMD EPYC).", "Together these used 10 vCPU-minutes."]}}